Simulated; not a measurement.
{"formula": "C14H6Dy2K2O18", "space_group": "P-1", "property": "relaxed structure and formation energy", "method": {"name": "r²SCAN+rVV10", "program": "our DFT code", "known_error": "On molecular and organic crystals with hydrogen in our tests, none with a Hubbard U, it put 14 formation energies 0.1 eV per atom below their measured enthalpies, and made volumes 5% too small, on average. Its competing phases and elements may have used one too. Put on one zero, their energies agreed within 0.13 meV per atom in nine of ten, but about one magnetic run in fifty ended in another state."}, "notes": ["The hull is built from a list of measured and predicted phases of these elements, in the same method. Most of those were relaxed by a learned potential and then loosely by DFT, which in a few left the potential's cell as it was.", "An organic compound can lie far above the hull and still keep, since its bonds change only over high barriers.", "The groups are judged by their atoms' distances, and leave out bonds to metals.", "A label such as H1 counts that element's sites, in the structure's order.", "Our list of phases has no other structure of this formula, so none was compared.", "Dy is calculated as trivalent, with its 4f electrons held in the core, so their moment and levels are left out. Its PAW file is pslibrary's, regenerated with an added f projector that was set by agreement with VASP.", "Holding 4f in the core leaves false steps in formation energy from one lanthanide to the next. In our tests against measurement, and relative to La₂O₃, the sesquioxides in plain r²SCAN are bound too weakly by 0.4 eV for each Pr, 0.25 for Nd and 0.1 for Sm, and too strongly by up to 0.1 for Tb to Er and 0.2 for Tm. Gd's and Lu's, with 4f in the valence, are 0.15 and 0.2 too weak on that scale. The steps are smaller in alloys. The energy above the hull mostly cancels these steps. A frozen 4f shell overstates the lanthanides' contraction. In our r²SCAN tests against measured cells, insulators' volumes were typically 2% too large with Pr or Nd and 1 to 2% too small with Dy to Tm, against 0.5% too large with Y, La or Lu.", "The gap in r²SCAN+rVV10 is usually too narrow, but the 4f levels that are left out, above all Pr's and Tb's, can really lie inside a wide gap, and make the real one narrower still."], "values": {"formation_energy_eV_per_atom": -1.411, "energy_above_hull_meV_per_atom": 98, "band_gap_eV": 3.47, "gap_is_direct": true, "least_direct_gap_eV": 3.47, "density_g_per_cm3": 3.01, "volume_Å3_per_atom": 11.36, "magnetic_order_without_4f_moments": "none", "covalent_groups_of_non_metals_per_formula_unit": {"H2O": 2, "C10H2O8": 1, "C2O4": 2}, "dimensions_of_bonding": 3, "is_polar": false, "nearest_neighbours_Å": {"H–O": 0.98, "H–C": 1.09, "C–O": 1.25, "C–C": 1.39, "Dy–O": 2.32, "K–O": 2.69}, "neighbours": {"K": "10 O at 2.69 to 3.47 Å [1 more O at 4.02 Å]", "Dy": "8 O at 2.32 to 2.40 Å", "H1": "1 O at 0.98 Å, facing 1 O at 1.76 Å (O–H···O 174°)", "H2": "1 O at 0.99 Å, facing 1 O at 1.68 Å (O–H···O 168°)", "H3": "1 C at 1.09 Å", "C1, C2, C3 and C7": "2 O at 1.25 to 1.27 Å (123 to 127° apart) and 1 C at 1.50 to 1.55 Å", "C4 and C5": "3 C at 1.39 to 1.51 Å", "C6": "1 H at 1.09 Å and 2 C at 1.39 Å (C–C–C 121°)", "O1 and O9": "1 C at 1.25 to 1.26 Å and 1 Dy at 2.32 to 2.38 Å", "O2, O4, O6 and O7": "1 C at 1.25 to 1.26 Å, 1 Dy at 2.32 to 2.40 Å and 1 K at 2.69 to 3.00 Å", "O3": "1 C at 1.27 Å, 1 Dy at 2.33 Å and 2 K at 2.96 and 3.03 Å", "O5": "2 H at 0.98 and 0.99 Å (110° apart), 1 Dy at 2.33 Å and 1 K at 2.88 Å", "O8": "1 C at 1.25 Å and 3 K (1 at 3.05, 1 at 3.33 and 1 at 3.47 Å)"}, "shortest_distances_of_other_pairs_Å": {"K–C": 3.35, "K–K": 3.66, "K–Dy": 3.99}, "lowest_mixture_of_other_formulas": [{"formula": "KDy(CO3)2", "space_group": "C2/c", "share_of_atoms": 0.476, "formation_energy_eV_per_atom": -2.377, "structure_is_from": "the Materials Project"}, {"formula": "H2O", "space_group": "R-3", "share_of_atoms": 0.214, "formation_energy_eV_per_atom": -1.067, "structure_is_from": "the Materials Project"}, {"formula": "C", "share_of_atoms": 0.202}, {"formula": "CO2", "space_group": "Pa-3", "share_of_atoms": 0.107, "formation_energy_eV_per_atom": -1.384, "structure_is_from": "the Materials Project"}], "energy_above_that_mixture_meV_per_atom": 98}, "measured": ["Measured at an unlisted temperature: a = 6.656 Å, b = 7.578 Å, c = 10.990 Å, α = 100.33°, β = 103.83° and γ = 106.90° (Yang et al., CrystEngComm, 2009; COD 7200905). The relaxed volume is 3.9% smaller. In the measured cell, the relaxed fractional coordinates put every atom but H within 0.08 Å of its measured place, and every H within 0.35 Å. A measured place of H is often rough, above all where it was found with X-rays, which hardly see H and put it too near the atom that it is bonded to.", "Measured: volume 11.81 Å³/atom (293 K, diffraction)."], "structure": {"cell": {"a": 6.595, "b": 7.467, "c": 10.795, "alpha": 100.51, "beta": 103.16, "gamma": 106.97}, "sites": [["K", "2i", 0.1271, 0.3745, 0.3956], ["Dy", "2i", 0.1336, 0.8467, 0.2464], ["H", "2i", 0.1367, 0.1748, 0.1101], ["H", "2i", 0.3667, 0.2298, 0.2248], ["H", "2i", 0.4388, 0.7857, 0.9363], ["C", "2i", 0.0316, 0.4373, 0.0449], ["C", "2i", 0.2926, 0.4793, 0.7261], ["C", "2i", 0.3659, 0.1306, 0.8062], ["C", "2i", 0.399, 0.4858, 0.8671], ["C", "2i", 0.4336, 0.3242, 0.904], ["C", "2i", 0.4655, 0.6599, 0.9643], ["C", "2i", 0.4835, 0.0995, 0.5085], ["O", "2i", 0.0071, 0.2658, 0.9878], ["O", "2i", 0.1019, 0.5149, 0.1662], ["O", "2i", 0.1083, 0.3442, 0.6627], ["O", "2i", 0.1616, 0.0349, 0.7565], ["O", "2i", 0.2116, 0.1378, 0.1853], ["O", "2i", 0.3057, 0.1011, 0.4366], ["O", "2i", 0.3648, 0.7586, 0.4078], ["O", "2i", 0.3852, 0.6102, 0.6792], ["O", "2i", 0.4819, 0.927, 0.2152]], "relaxed_in": "r²SCAN+rVV10", "before_relaxation": {"source": "a measured one from the Crystallography Open Database", "space_group": "P-1", "cell": {"a": 6.656, "b": 7.578, "c": 10.99, "alpha": 100.33, "beta": 103.83, "gamma": 106.9}, "sites": [["K", "2i", 0.134, 0.3742, 0.3969], ["Dy", "2i", 0.1361, 0.844, 0.2438], ["H", "2i", 0.154, 0.168, 0.132], ["H", "2i", 0.339, 0.195, 0.196], ["H", "2i", 0.4414, 0.7634, 0.9411], ["C", "2i", 0.0321, 0.4378, 0.0448], ["C", "2i", 0.2899, 0.4778, 0.7295], ["C", "2i", 0.3642, 0.1349, 0.8086], ["C", "2i", 0.3992, 0.4855, 0.8688], ["C", "2i", 0.4361, 0.3267, 0.9058], ["C", "2i", 0.4648, 0.6575, 0.9648], ["C", "2i", 0.4831, 0.0981, 0.5067], ["O", "2i", 0.0055, 0.2691, 0.9886], ["O", "2i", 0.1048, 0.5145, 0.1638], ["O", "2i", 0.1061, 0.3463, 0.667], ["O", "2i", 0.1612, 0.0394, 0.7627], ["O", "2i", 0.215, 0.1331, 0.1822], ["O", "2i", 0.3091, 0.0985, 0.4318], ["O", "2i", 0.3679, 0.7628, 0.4092], ["O", "2i", 0.3843, 0.6027, 0.6821], ["O", "2i", 0.4871, 0.9217, 0.2152]]}}, "notes_on_the_results": {"notes": ["DFT reaches this structure both by itself and after a learned potential has taken the relaxation's first steps. No distortion of lower symmetry was looked for, except any that an order of spins or orbitals brings, so the crystal may be unstable against one.", "The formation energy is relative to bcc K, hcp Dy (taken without spin, though weak 5d moments would lower it by about 20 meV per atom), H₂ molecules, graphite and O₂ molecules.", "No moments survive from a start with parallel spins.", "The band gap is direct, at the zone-boundary point k = (0, 0, 0.5). The valence bands are as high at Γ, to within 0.01 eV. The conduction bands are as low at the zone-boundary point k = (0, 0.5, −0.5), to within 0.01 eV. Here k is in the reciprocal axes of the conventional cell."]}, "run_times": {"relaxation_and_ground_state": ["The learned potential PET-OMat, first guess at the structure, which DFT may not use (42 atoms): 20 s on 4 vCPUs (AMD EPYC).", "Our DFT code, r²SCAN+rVV10 single point, 3 runs (42 atoms): from 14 s (24 k-points, spin-polarised) to 20 s (96 k-points) on 16 vCPUs (AMD EPYC), summing to 48 s.", "Our DFT code, r²SCAN+rVV10 relaxation, 2 runs (42 atoms, 10 steps): 27 s (24 k-points) and 34 s (18 k-points) on 16 vCPUs (AMD EPYC).", "Our DFT code, r²SCAN+rVV10 single point with band energies, 2 runs (42 atoms, 24 k-points): 17 s (bands at 61 k-points) and 22 s (bands at 90 k-points) on 16 vCPUs (AMD EPYC).", "Together these used 41 vCPU-minutes."]}}